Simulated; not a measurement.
{"film": "amorphous In–Zn oxide (In:Zn = 1:2)", "defect": "one H in an oxygen vacancy", "method": "Plane-wave PAW DFT in VASP 6.6.1, with the potentials In_d, Ga_d_GW, Zn, O and H, at 450 eV, in a periodic amorphous cell of about 72 metal atoms, made self-consistent at the one k-point (¼, ¼, ¼). Each run begins with a rough one in PBEsol, which in a charged cell gives a BRMIX warning, as it starts from neutral atoms. Every run is a single point at a structure that r²SCAN relaxed in our DFT code, in a cell that a learned potential had quenched. A defect's structure is a minimum from a search about one site. It needn't be the lowest there, nor its charge the stable one. The cell has one defect for about 100 O, and a uniform background cancels any charge. Its O are matched to the perfect film's by the least movement, which also names any vacant site, and a distance from the defect is from the nearest of that site and its H. r²SCAN and LAK are meta-GGAs, and HSE06 is a screened hybrid. A shift is a core electron's binding energy, as XPS sees it, less its element's mean in the perfect cell. An initial-state shift has no hole, and is that of the depth of r²SCAN's 1s level, for the metals too. A shift with the hole comes from the cost in total energy of taking an electron from one atom's O 1s, In 3d, Ga 2p or Zn 2p shell and out of the cell, while the valence electrons relax, without spin, and the atoms and the other core electrons are held. That cost less the 1s level's depth is set against its mean over eight O, or two atoms of that metal, drawn at random from the perfect cell, and the difference is added to the initial-state shift. A defect's cell is aligned with the perfect one on the levels of the half of the atoms that lie furthest from the defect. The atoms described are any hydroxyl's O, the nearest metal to any H on metal and, where electrons are trapped, the nearby metal or pair of metals whose spheres gain most s electrons in r²SCAN. Beside an H, those must also match the metals that hold the electrons in our DFT code. If that leaves no O or no metal, the most changed one is added, which is that within 4 Å whose 1s level the defect moves most, up or down. In, Ga and Zn count as bonded to O within 2.65, 2.35 and 2.5 Å, and to H within 2.45, 2.2 and 2.25, and H to O within 1.3.", "film's_making": "The film is modelled by 7 cubic, periodic and stoichiometric cells of 156 atoms, with no surface and no hydrogen of their own. A learned potential cooled each from a melt, at 10 K/ps from 1,900 to 700 K, at no pressure. 1 more of this film's cells was dropped for beginning to crystallise. r²SCAN relaxed the cells to zero pressure, though a cube keeps a shear stress of about 1 GPa, and aged them: it put a vacancy (neutral, and +2) or a proton at each O, or a hydride beside each metal atom, relaxed, undid that and relaxed again, and kept any form that was over 0.04 eV lower with no O–O or metal–metal bond. A wider search can still find lower ones. A sputtered or ALD film isn't made so, and its structure may differ.", "known_errors": "An initial-state shift can have the wrong sign beside a defect: in our first 450 or so defects, r²SCAN's hole added 0.4 to 1.0 eV at a hydroxyl, and took 0.3 to 1.0 eV from a metal with trapped electrons, 0.2 ± 0.1 from a hydride's metal and 0.1 ± 0.2 from an O beside a vacancy. Beside a charged defect that was alone, with no free carriers, the shifts would be roughly 0.2 eV higher for each positive charge and lower for each negative one, which can be 100% of them, and that isn't added. The few drawn atoms leave the zero of the shifts with a hole unsure by about 0.04 eV, or 8% of a shift of 0.5 eV. In five defects' cells, a cutoff of 600 eV or four k-points moved r²SCAN's shifts by at most 0.01 eV, or 2% of their mean size. Between gases, such shifts were within about 5% of those of PySCF with all electrons, though each metal had only two or three gases. No larger cell was tried, and no second code has repeated a film.", "lab_check": "Against hydroxyls' measured O 1s shifts in eight crystalline hydroxides and oxyhydroxides, r²SCAN's were 14% (0.16 eV) off on average, mostly too small, which passes our bar of 25%. LAK's and HSE06's were 12% off. In amorphous InGaZnO₄, ZnGa₂O₄ and ZnAl₂O₄, seven separations of O 1s from a metal's line, less the same in that metal's own oxide, were 92% (0.23 eV) off in r²SCAN, which misses that bar, though the sources themselves scatter by 0.1 to 0.3 eV. The shifts of metal–metal bonds in GaSe and InSe had the right sign and were 33% too small, but are too few for a test. No shift at a vacancy or a hydride was checked.", "series": "XPS shifts: single H atoms in oxygen vacancies in amorphous In–Zn oxide (In:Zn = 1:2)", "cell": {"name": "cell 6, site 130", "atoms_with_no_defect": "In24 Zn48 O84", "side_Å": 12.61, "film's_density_g/cm³": 6.17}, "charge": "−1", "hydrogen_is": "H on metal", "metals_about_the_vacant_site_in_the_perfect_film": "Zn3", "atoms_within_4_Å_of_the_defect_or_described_below,_by_their_numbers_in_this_cell,_xyz_in_Å": "the vacant site: -0.50 0.07 -0.32; H 155: 0.00 0.00 0.00; Zn 49: -0.87 -0.52 1.26; Zn 63: -0.03 1.63 -0.03; O 148: -1.76 2.20 -0.86; O 94: -0.65 -2.45 0.70; Zn 33: -0.50 -2.59 -1.25; O 112: 1.19 2.05 -1.55; O 121: 0.13 -0.21 2.91; Zn 36: -1.71 -0.40 -3.10; In 8: 0.29 1.05 -3.12; O 122: -2.74 -0.77 1.72; O 79: -3.08 -0.85 -1.88; O 91: 2.47 1.80 0.88; O 127: -0.28 2.71 1.65; O 146: 1.48 -2.47 -1.65; Zn 41: 2.30 0.56 2.37; Zn 26: 1.06 -2.74 1.70; O 80: 2.54 -1.46 1.81; In 22: -4.02 -0.87 -0.04; O 120: -0.79 -2.23 -3.15; Zn 38: 2.89 -1.11 -2.20; Zn 68: -1.04 3.86 -1.15; In 0: 3.28 1.92 -1.03; Zn 40: -3.61 2.33 -1.34", "about_this_form": ["A wider search in r²SCAN has since found a lower form at this site and charge.", "In r²SCAN this form's highest filled level lies over the conduction edge or within 0.3 eV of it, so in a larger cell the band may take its electrons.", "Its H is bonded as at charge +1, and metals nearby trap the two further electrons. Except in Ga-rich films with no In, such forms nearly always lie over their site's form at +1 in HSE06, even with the Fermi level at the conduction edge.", "The film doesn't go back once this defect is undone, so its changes include a lasting rearrangement."], "atoms": [{"line": "O 1s of atom 91", "is": "the most changed O within 4 Å", "neighbours_(and_how_many_O_each_metal_has)": "Zn at 1.94 Å (5 O), In at 2.08 Å (6 O), In at 2.08 Å (5 O)", "from_the_defect_Å": 3.18, "in_the_perfect_film": "Zn at 1.99 Å (5 O), Zn at 2.02 Å (4 O), In at 2.08 Å (5 O), In at 2.14 Å (6 O)", "moved_from_there_Å": 0.15, "initial-state_shift_in_r²SCAN_eV": -0.62, "of_which_the_change_from_the_perfect_film_eV": -0.96, "shift_with_the_hole_eV": {"r²SCAN": -0.59, "LAK": -0.6, "HSE06": -0.61}}, {"line": "Zn 2p of atom 49", "is": "the nearest metal to an H on metal", "neighbours": "O at 1.95, 1.96 and 2.02 Å; H at 1.62 Å; nearest metal Zn at 2.65 Å", "from_the_defect_Å": 1.62, "in_the_perfect_film": "O at 1.90, 1.94, 1.95 and 2.09 Å; nearest metal Zn at 2.76 Å", "moved_from_there_Å": 0.23, "initial-state_shift_in_r²SCAN_eV": 0.56, "of_which_the_change_from_the_perfect_film_eV": 0.64, "shift_with_the_hole_eV": {"r²SCAN": 0.21, "LAK": 0.14, "HSE06": 0.21}}, {"line": "In 3d of atom 8", "is": "a metal with a share of the trapped electrons", "neighbours": "O at 2.08, 2.14 and 2.24 Å; nearest metal Zn at 2.46 Å", "from_the_defect_Å": 3.08, "in_the_perfect_film": "O at 2.10, 2.10, 2.19, 2.19, 2.23 and 2.51 Å; nearest metal Zn at 2.92 Å", "moved_from_there_Å": 2.03, "s_electrons_gained_in_r²SCAN": 0.19, "initial-state_shift_in_r²SCAN_eV": -0.16, "of_which_the_change_from_the_perfect_film_eV": -0.16, "shift_with_the_hole_eV": {"r²SCAN": -0.65, "LAK": -0.69, "HSE06": -0.72}}, {"line": "Zn 2p of atom 36", "is": "a metal with a share of the trapped electrons", "neighbours": "O at 1.89, 2.05 and 2.07 Å; nearest metal In at 2.46 Å", "from_the_defect_Å": 3.06, "in_the_perfect_film": "O at 1.87, 1.97, 1.99 and 2.13 Å; nearest metal Zn at 3.01 Å", "moved_from_there_Å": 0.46, "s_electrons_gained_in_r²SCAN": 0.1, "initial-state_shift_in_r²SCAN_eV": 0.34, "of_which_the_change_from_the_perfect_film_eV": 0.53, "shift_with_the_hole_eV": {"r²SCAN": -0.39, "LAK": -0.49, "HSE06": -0.47}}], "other_atoms_within_4_Å": {"columns": "the atom (and its neighbours), its distance from the defect in Å, its initial-state shift in r²SCAN, and the change in that from the perfect film, in eV", "rows": ["Zn 63 (3 O and 1 H, was 4 O) 1.63 0.33 0.17", "O 148 (Zn3) 2.53 -0.67 -0.28", "O 94 (Zn4, was InZn4) 2.63 0.12 0.14", "Zn 33 (4 O) 2.81 0.40 0.31", "O 112 (In2Zn, was In2Zn2) 2.84 -0.48 -0.55", "O 121 (In2Zn2) 2.92 -0.02 -0.33", "O 122 (InZn3) 3.14 0.06 -0.13", "O 79 (In2Zn, was In3Zn) 3.14 -0.71 -0.29", "O 127 (In2Zn2) 3.19 0.03 -0.26", "O 146 (Zn4) 3.32 -0.38 -0.28", "Zn 41 (5 O) 3.35 -0.32 -0.28", "Zn 26 (4 O) 3.40 -0.07 -0.10", "O 80 (Zn4) 3.44 -0.07 -0.12", "In 22 (5 O) 3.65 -0.21 -0.14", "O 120 (InZn3) 3.66 0.02 -0.29", "Zn 38 (4 O) 3.80 0.01 -0.03", "Zn 68 (3 O, was 4 O) 3.92 0.58 0.28", "In 0 (5 O) 3.94 -0.20 -0.70", "Zn 40 (4 O) 3.98 -0.27 -0.23"]}, "initial-state_shifts_in_r²SCAN_of_the_cell's_83_O": {"mean_change_from_the_perfect_film_of_the_11_within_4_Å_eV": -0.3, "greatest_eV": {"here": 0.6, "at_the_same_sites_in_the_perfect_film": 0.61}, "number_over_+0.8_eV": {"here": 0, "at_the_same_sites_in_the_perfect_film": 0}}, "rough_addition_to_the_shifts_beside_the_defect_if_it_were_alone,_with_no_background_or_free_carriers,_as_a_point_charge_in_the_film's_calculated_static_permittivity_eV": -0.19, "mean_seconds_for_one_hole_on_16_vCPUs,_with_the_last_two_starting_from_r²SCAN's_orbitals": {"the start in PBEsol": 244, "r²SCAN": 350, "LAK": 423, "HSE06": 2050}, "run_times": ["r²SCAN ground state, with core levels and field gradients, in VASP, 2 runs (156 atoms): 397 to 515 s each on 16 vCPUs (AMD EPYC).", "single points with a core hole in r²SCAN, then LAK, then HSE06, in VASP, 4 runs (156 atoms): 2,612 to 3,347 s each on 16 vCPUs (AMD EPYC, Intel Xeon).", "LAK ground state, with core levels and field gradients, in VASP (156 atoms): 772 s on 16 vCPUs (AMD EPYC).", "HSE06 ground state, with core levels and field gradients, in VASP (156 atoms): 2,190 s on 16 vCPUs (AMD EPYC)."]}